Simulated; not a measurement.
{"formula": "Ti2AuIn", "space_group": "Pmmm", "property": "a calculation that gave no result", "of": {"calculation": "magnetocrystalline anisotropy", "settings": {"functional": "r2SCAN", "self-consistent": false}}, "method": {"name": "magnetocrystalline anisotropy, for the crystal as relaxed in r²SCAN", "program": "dft"}, "notes": ["The remaining notes are on the crystal's structure and ground state.", "r²SCAN can give a metal moments that are too large, or that the real one lacks, and can choose the wrong order."], "caution": "The crystal's structure or ground state is in some doubt; see the notes after the results.", "structure": {"cell": {"a": 2.994, "b": 4.108, "c": 5.849}, "sites": [["Ti", "2q", 0, 0, 0.2342], ["Au", "1f", 0.5, 0.5, 0], ["In", "1h", 0.5, 0.5, 0.5]], "relaxed_in": "r²SCAN", "starting_structure": "a calculated one from the Alexandria database"}, "ground_state": {"method": "r²SCAN", "program": "dft", "energy_above_hull_meV_per_atom": 26, "magnetic_order": "antiferromagnetic"}, "notes_on_the_results": {"notes": ["The anisotropy is not settled, since the spins' response to spin–orbit coupling could not be solved.", "The remaining notes are on the crystal's structure and ground state.", "The crystal lies 26 meV per atom above another structure of this formula, one from our own calculations in space group I4/mmm."]}, "run_times": {"this_calculation": ["r²SCAN single point with force-theorem magnetic anisotropy, stopped by an error (8 atoms, 324 k-points, spin-polarised): 27 s on 16 vCPUs (Intel Xeon)."]}}